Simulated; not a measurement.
{"film": "amorphous In–Ga oxide (In:Ga = 1:1)", "defect": "one H in an oxygen vacancy", "method": "Plane-wave PAW DFT in VASP 6.6.1, with the potentials In_d, Ga_d_GW, Zn, O and H, at 450 eV, in a periodic amorphous cell of about 72 metal atoms, made self-consistent at the one k-point (¼, ¼, ¼). Each run begins with a rough one in PBEsol, which in a charged cell gives a BRMIX warning, as it starts from neutral atoms. Every run is a single point at a structure that r²SCAN relaxed in our DFT code, in a cell that a learned potential had quenched. A defect's structure is a minimum from a search about one site. It needn't be the lowest there, nor its charge the stable one. The cell has one defect for about 100 O, and a uniform background cancels any charge. Its O are matched to the perfect film's by the least movement, which also names any vacant site, and a distance from the defect is from the nearest of that site and its H. r²SCAN and LAK are meta-GGAs, and HSE06 is a screened hybrid. A shift is a core electron's binding energy, as XPS sees it, less its element's mean in the perfect cell. An initial-state shift has no hole, and is that of the depth of r²SCAN's 1s level, for the metals too. A shift with the hole comes from the cost in total energy of taking an electron from one atom's O 1s, In 3d, Ga 2p or Zn 2p shell and out of the cell, while the valence electrons relax, without spin, and the atoms and the other core electrons are held. That cost less the 1s level's depth is set against its mean over eight O, or two atoms of that metal, drawn at random from the perfect cell, and the difference is added to the initial-state shift. A defect's cell is aligned with the perfect one on the levels of the half of the atoms that lie furthest from the defect. The atoms described are any hydroxyl's O, the nearest metal to any H on metal and, where electrons are trapped, the nearby metal or pair of metals whose spheres gain most s electrons in r²SCAN. Beside an H, those must also match the metals that hold the electrons in our DFT code. If that leaves no O or no metal, the most changed one is added, which is that within 4 Å whose 1s level the defect moves most, up or down. In, Ga and Zn count as bonded to O within 2.65, 2.35 and 2.5 Å, and to H within 2.45, 2.2 and 2.25, and H to O within 1.3.", "film's_making": "The film is modelled by 8 cubic, periodic and stoichiometric cells of 180 atoms, with no surface and no hydrogen of their own. A learned potential cooled each from a melt, at 10 K/ps from 1,900 to 700 K, at no pressure. r²SCAN relaxed the cells to zero pressure, though a cube keeps a shear stress of about 1 GPa, and aged them: it put a vacancy (neutral, and +2) or a proton at each O, or a hydride beside each metal atom, relaxed, undid that and relaxed again, and kept any form that was over 0.04 eV lower with no O–O or metal–metal bond. A wider search can still find lower ones. A sputtered or ALD film isn't made so, and its structure may differ.", "known_errors": "An initial-state shift can have the wrong sign beside a defect: in our first 450 or so defects, r²SCAN's hole added 0.4 to 1.0 eV at a hydroxyl, and took 0.3 to 1.0 eV from a metal with trapped electrons, 0.2 ± 0.1 from a hydride's metal and 0.1 ± 0.2 from an O beside a vacancy. Beside a charged defect that was alone, with no free carriers, the shifts would be roughly 0.2 eV higher for each positive charge and lower for each negative one, which can be 100% of them, and that isn't added. The few drawn atoms leave the zero of the shifts with a hole unsure by about 0.04 eV, or 8% of a shift of 0.5 eV. In five defects' cells, a cutoff of 600 eV or four k-points moved r²SCAN's shifts by at most 0.01 eV, or 2% of their mean size. Between gases, such shifts were within about 5% of those of PySCF with all electrons, though each metal had only two or three gases. No larger cell was tried, and no second code has repeated a film.", "lab_check": "Against hydroxyls' measured O 1s shifts in eight crystalline hydroxides and oxyhydroxides, r²SCAN's were 14% (0.16 eV) off on average, mostly too small, which passes our bar of 25%. LAK's and HSE06's were 12% off. In amorphous InGaZnO₄, ZnGa₂O₄ and ZnAl₂O₄, seven separations of O 1s from a metal's line, less the same in that metal's own oxide, were 92% (0.23 eV) off in r²SCAN, which misses that bar, though the sources themselves scatter by 0.1 to 0.3 eV. The shifts of metal–metal bonds in GaSe and InSe had the right sign and were 33% too small, but are too few for a test. No shift at a vacancy or a hydride was checked.", "series": "XPS shifts: single H atoms in oxygen vacancies in amorphous In–Ga oxide (In:Ga = 1:1)", "cell": {"name": "cell 4, site 163, from a later search", "atoms_with_no_defect": "In36 Ga36 O108", "side_Å": 13.31, "film's_density_g/cm³": 6.02}, "charge": "−1", "hydrogen_is": "H on metal", "metals_about_the_vacant_site_in_the_perfect_film": "In3", "atoms_within_4_Å_of_the_defect_or_described_below,_by_their_numbers_in_this_cell,_xyz_in_Å": "the vacant site: -1.03 -2.19 0.54; H 179: 0.00 0.00 0.00; In 4: -1.72 -3.56 0.80; In 3: -1.34 -0.55 -0.94; In 2: -1.17 -1.23 2.13; O 72: 1.79 1.33 0.70; Ga 55: 1.47 0.29 2.15; O 99: 1.08 -1.49 2.00; O 123: -0.76 -4.53 -0.84; O 122: -2.65 -0.03 0.94; O 156: 0.14 -1.80 -2.07; Ga 71: 2.40 1.20 -0.97; O 89: -1.25 0.91 -2.45; O 160: -0.26 0.47 2.91; O 157: -3.80 -3.25 0.69; Ga 68: -0.43 2.43 -1.89; O 106: -1.12 2.92 -0.23; Ga 58: 0.33 -3.59 -1.99; O 136: -3.27 -1.15 -1.54; O 142: -2.43 -2.59 3.49; O 172: -1.58 -5.14 2.10; O 74: 1.42 2.41 -2.03; O 77: 2.65 -0.18 -2.26; In 30: -4.44 -1.32 0.48; In 23: 2.12 -3.23 1.88; Ga 44: 1.24 -0.87 -3.26; O 82: 1.27 -4.92 1.26; In 8: -3.20 2.05 0.82", "about_this_form": ["Its H is bonded as at charge +1, and metals nearby trap the two further electrons. Except in Ga-rich films with no In, such forms nearly always lie over their site's form at +1 in HSE06, even with the Fermi level at the conduction edge."], "atoms": [{"line": "O 1s of atom 157", "is": "the most changed O within 4 Å", "neighbours_(and_how_many_O_each_metal_has)": "In at 2.04 Å (6 O), In at 2.08 Å (7 O), In at 2.10 Å (3 O)", "from_the_defect_Å": 2.97, "in_the_perfect_film": "In at 2.06 Å (6 O), In at 2.08 Å (5 O), In at 2.12 Å (7 O), Ga at 2.22 Å (5 O)", "moved_from_there_Å": 0.49, "initial-state_shift_in_r²SCAN_eV": -0.42, "of_which_the_change_from_the_perfect_film_eV": -0.48, "shift_with_the_hole_eV": {"r²SCAN": -0.7, "LAK": -0.73, "HSE06": -0.72}}, {"line": "In 3d of atom 3", "is": "the nearest metal to an H on metal", "neighbours": "O at 2.09, 2.11, 2.25 and 2.35 Å; H at 1.73 Å; nearest metal In at 3.15 Å", "from_the_defect_Å": 1.73, "in_the_perfect_film": "O at 2.04, 2.06, 2.16, 2.22 and 2.25 Å; nearest metal In at 3.24 Å", "moved_from_there_Å": 0.19, "initial-state_shift_in_r²SCAN_eV": 0.0, "of_which_the_change_from_the_perfect_film_eV": -0.01, "shift_with_the_hole_eV": {"r²SCAN": -0.29, "LAK": -0.31, "HSE06": -0.33}}, {"line": "In 3d of atom 4", "is": "a metal with a share of the trapped electrons", "neighbours": "O at 2.05, 2.10 and 2.13 Å; nearest metal In at 2.75 Å", "from_the_defect_Å": 1.56, "in_the_perfect_film": "O at 2.05, 2.05, 2.08, 2.10 and 2.22 Å; nearest metal Ga at 3.00 Å", "moved_from_there_Å": 0.58, "s_electrons_gained_in_r²SCAN": 0.15, "initial-state_shift_in_r²SCAN_eV": -0.03, "of_which_the_change_from_the_perfect_film_eV": 0.31, "shift_with_the_hole_eV": {"r²SCAN": -0.55, "LAK": -0.58, "HSE06": -0.58}}, {"line": "In 3d of atom 2", "is": "a metal with a share of the trapped electrons", "neighbours": "O at 2.07, 2.25, 2.27 and 2.30 Å; nearest metal In at 2.75 Å", "from_the_defect_Å": 1.87, "in_the_perfect_film": "O at 2.06, 2.09, 2.11, 2.25 and 2.29 Å; nearest metal Ga at 2.98 Å", "moved_from_there_Å": 0.24, "s_electrons_gained_in_r²SCAN": 0.1, "initial-state_shift_in_r²SCAN_eV": 0.46, "of_which_the_change_from_the_perfect_film_eV": 0.2, "shift_with_the_hole_eV": {"r²SCAN": -0.06, "LAK": -0.07, "HSE06": -0.11}}], "other_atoms_within_4_Å": {"columns": "the atom (and its neighbours), its distance from the defect in Å, its initial-state shift in r²SCAN, and the change in that from the perfect film, in eV", "rows": ["O 72 (Ga2) 2.33 -0.62 -0.32", "Ga 55 (4 O) 2.62 -0.28 -0.12", "O 99 (In2Ga) 2.66 -0.41 0.05", "O 123 (InGa2) 2.72 0.48 0.10", "O 122 (In4) 2.73 -0.27 -0.20", "O 156 (InGa2) 2.75 0.30 -0.04", "Ga 71 (4 O) 2.85 0.10 0.04", "O 89 (InGa2) 2.89 -0.41 -0.24", "O 160 (InGa2) 2.96 -0.08 0.03", "Ga 68 (4 O) 3.11 -0.05 -0.07", "O 106 (In3Ga) 3.14 -0.01 -0.12", "Ga 58 (4 O) 3.19 0.24 -0.01", "O 136 (In4) 3.24 0.10 0.04", "O 142 (InGa2) 3.30 0.20 -0.34", "O 172 (In2Ga) 3.38 -0.47 -0.04", "O 74 (InGa2) 3.46 0.44 -0.01", "O 77 (Ga3) 3.48 0.68 0.12", "In 30 (6 O) 3.52 -0.55 -0.18", "In 23 (4 O) 3.57 -0.47 0.02", "Ga 44 (4 O) 3.59 0.05 0.04", "O 82 (In2) 3.64 -1.01 0.09", "In 8 (6 O) 3.89 -0.09 -0.03"]}, "initial-state_shifts_in_r²SCAN_of_the_cell's_107_O": {"mean_change_from_the_perfect_film_of_the_15_within_4_Å_eV": -0.09, "greatest_eV": {"here": 0.87, "at_the_same_sites_in_the_perfect_film": 0.99}, "number_over_+0.8_eV": {"here": 2, "at_the_same_sites_in_the_perfect_film": 1}}, "rough_addition_to_the_shifts_beside_the_defect_if_it_were_alone,_with_no_background_or_free_carriers,_as_a_point_charge_in_the_film's_calculated_static_permittivity_eV": -0.2, "mean_seconds_for_one_hole_on_16_vCPUs,_with_the_last_two_starting_from_r²SCAN's_orbitals": {"the start in PBEsol": 270, "r²SCAN": 444, "LAK": 527, "HSE06": 2824}, "run_times": ["r²SCAN ground state, with core levels and field gradients, in VASP, 2 runs (180 atoms): 721 to 800 s each on 16 vCPUs (AMD EPYC).", "single points with a core hole in r²SCAN, then LAK, then HSE06, in VASP, 4 runs (180 atoms): 3,561 to 5,027 s each on 16 vCPUs (AMD EPYC).", "LAK ground state, with core levels and field gradients, in VASP (180 atoms): 756 s on 16 vCPUs (AMD EPYC).", "HSE06 ground state, with core levels and field gradients, in VASP (180 atoms): 3,366 s on 16 vCPUs (Intel Xeon)."]}